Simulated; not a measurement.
{"film": "amorphous In–Ga–Zn oxide (In:Ga:Zn = 1:2:1)", "defect": "one added H", "series": "Added H atoms in amorphous In–Ga–Zn oxide (In:Ga:Zn = 1:2:1), from site to site", "method": "Plane-wave PAW DFT in our DFT code, at the one k-point (¼, ¼, ¼) and at the film's own fixed lattice. r²SCAN found the structures, with the middle of a smooth cutoff at 330 eV in the searches and then at 540 eV. HSE06, DD-PBE0 and HISS are single points at those structures, at 510 eV. DD-PBE0 has 1/ε∞ = 0.287 of exact exchange, by the film's calculated ε∞, and HISS is a double range-separated hybrid. An even number of electrons was relaxed without spin, and then tested for a lower magnetic state in r²SCAN, but in the hybrids only at saddles with a narrow gap. \"HSE06, relaxed\" is no single point, but has each structure converged again in HSE06. At each charge DFT relaxed starting structures about the site, and for a full shell that stayed there a learned potential proposed more. The lowest form at the site was taken, which needn't be the lowest in the cell. Where hops were searched, it then settled, step by step, into any lower minimum that it reaches with its electrons kept, either over less than 0.2 eV or, if that minimum is no hop away, by a way no higher than its lowest hop. Values are for the settled form unless they say otherwise. H was searched throughout one sphere, of radius 3.5 Å about an O, so its forms lie at different places. At +1 it's a hydroxyl. At −1 it was searched as H⁻ on metal, and separately as a hydroxyl beside two electrons that metals trap within 4.2 Å of the H, and a level takes the lower of those in each method unless it says otherwise. That second search mostly began by drawing two metals together as the O between them made way. It had no learned potential, hops or settling, so how fast its form arises is unknown, and charge 0 wasn't started from it. A formation energy has the Fermi level at the conduction edge, counts O from ½O₂ and H from ½H₂ at rest, and has Kumagai and Oba's correction for a charge's images. A level (q/q′) is the Fermi level at which those charges tie. Levels are counted from the same method's conduction edge in the perfect cell, with its atoms at rest, so a negative one is in the gap and a positive one in the band. That edge is at Γ, from a 2×2×2 mesh. Electrons that spread over more than a quarter of the atoms are the band's, and give no value. Atoms' shares and charges, lengths and harmonic wavenumbers are r²SCAN's. A free energy adds the ideal gas and three modes for each atom that comes or goes, and no other change in the film's vibrations or edges. To see whether the glass itself had relaxed, each full shell's form was undone, with any missing O put back in the best of up to 25 holes. A form one hop away wasn't, and may include such a gain. It's the end of one of the lowest few hops, and others may end lower. In, Ga and Zn count as bonded to O within 2.65, 2.35 and 2.5 Å, and to H within 2.45, 2.2 and 2.25. A bond to O is broken or made if it passes that by 0.15 Å on both sides. Coordinates are in Å from the O, the vacant site, the H or the middle of two H.", "film's_making": "The film is modelled by 8 cubic, periodic and stoichiometric cells of 171 atoms, with no surface and no hydrogen of their own. A learned potential cooled each from a melt, at 10 K/ps from 1,900 to 700 K, at no pressure. r²SCAN relaxed the cells to zero pressure, though a cube keeps a shear stress of about 1 GPa, and aged them: it put a vacancy (neutral, and +2) or a proton at each O, or a hydride beside each metal atom, relaxed, undid that and relaxed again, and kept any form that was over 0.04 eV lower with no O–O or metal–metal bond. A wider search can still find lower ones. A sputtered or ALD film isn't made so, and its structure may differ.", "known_errors": "At 34 sites r²SCAN's search was repeated with twice the effort and another seed. Of their 60 forms, 49 kept their energy within 0.05 eV. Seven came out lower, by up to 0.4 eV (about 30% of r²SCAN's gap), and four higher, by up to 0.75. Forms in five compositions were relaxed again in cells eight times as large, in r²SCAN at the lower cutoff and with no new search. Some bare vacancies then gave their electrons to the band, and fell by 0.4 to 1.5 eV (30% of r²SCAN's gap or more), so the small cell can hold forms that a film wouldn't. They were all three neutral ones whose filled level lay within 0.3 eV of the conduction edge, three of 13 from there to 0.7, and seven of nine at +1 within 0.6, but none of 13 deeper forms. With electrons kept at the defect, 39 levels moved by 0.05 eV (root mean square; 4% of that gap), and 81 formation energies by 0.06, but 20 others, in which more than five atoms move over 0.5 Å, by 0.18 (15%). At the same structures, 16 r²SCAN levels differed in VASP by 0.04 eV, and 40 formation energies by 0.07 (root mean squares; 3 and 5% of the gap). From each method's conduction edge, 29 levels lay on average 0.57 eV higher in r²SCAN than in the RPA with G₀W₀'s edge, and 0.40 higher in HSE06 (19 and 14% of G₀W₀'s gap). DD-PBE0's and HISS's differed from the RPA's by 2 and 5% of it (root mean squares), though their gaps are 17% wider. Those tests were made before the hydroxyl was searched at −1. With about twice the starts its energy stayed within 0.05 eV at 17 of 24 sites, fell at six, by up to 0.3 eV (about 25% of r²SCAN's gap), and rose at one, by 0.4. A site then also starts from the whole cell's other minima, which lowered about one in eight, by a median of 0.3 eV and up to 1.2. Others may be missed by as much. In cells eight times as large, 20 forms with two electrons trapped beside one H were relaxed again too. Five of the nine whose filled level lay over r²SCAN's conduction edge or within 0.3 eV of it gave them to the band, but none of 11 deeper ones. With their electrons kept, their levels moved by 0.05 eV (root mean square; 3% of r²SCAN's gap). With the hydroxyl, 13 r²SCAN levels differed in VASP by 0.02 eV (2% of the gap), and 11 lay on average 0.57 eV over the RPA's, HSE06's 0.36 over, DD-PBE0's 0.04 under and HISS's 0.06 over (19, 12, 1 and 2% of G₀W₀'s gap). The correction for images puts its whole charge at the H, which by a model of two point charges lowers its level by about 0.02 eV.", "lab_check": "We found no measured thermodynamic level or formation energy of this defect in an amorphous film, so those and their trends with composition are unchecked. r²SCAN and HSE06 make H a shallow donor in crystalline ZnO, In₂O₃ and β-Ga₂O₃, as H or muonium is observed to be, while DD-PBE0 and HISS put its (+1/−1) level 0.3 eV under β-Ga₂O₃'s conduction edge. In dense amorphous InGaZnO₄ each method makes the lowest H⁺ stabler than the lowest H⁻ up to the conduction edge, in all eight cells, and in HSE06 no neutral atom was stable at any of 58 sites, as measured carriers and muons imply. A hydroxyl beside two trapped electrons, which was searched after that check, is stabler than the cell's lowest H⁺ at the edge in one of them in DD-PBE0 and HISS, and in none in r²SCAN or HSE06. With no bar set, H⁻'s filled level there (at the 50 or so sites where it stood out from the valence band) was on average 27% shallower in HSE06 than a measured state that grows with H but may be OH's, and 3 to 6% deeper in HISS and DD-PBE0. Five of hydrogen's harmonic wavenumbers in crystalline ZnO and In₂O₃ were 5.3% from measured ones in r²SCAN (root mean square, with the stretches' anharmonicity taken out), which just misses our bar of 5%. HSE06's gap of amorphous InGaZnO₄ is 21% under measured ones, and DD-PBE0's and HISS's are 8 to 9% over.", "cell": {"atoms": "In18 Ga36 Zn18 O99", "side_Å": 13.03, "film's_density_g/cm³": 5.66}, "site": "cell 5, site 161, an O that was chosen at random, apart from its cell's others", "cell's_gap_eV": {"r²SCAN": 1.58, "HSE06": 2.73, "DD-PBE0": 3.8, "HISS": 3.62, "HSE06, relaxed": 2.77}, "calculated_static_permittivity_in_the_correction": 12.2, "charges": [{"charge": "+1", "starting_structures": "56, of which 14 went to another place or bonding", "hydrogen_is": "a hydroxyl", "hydrogen": [{"nearest_O_Å": 0.967, "next_O_Å": 2.51, "between_those_O_Å": 3.26, "nearest_O's_metals": "Ga at 1.90 Å (4 O), Ga at 1.95 Å (5 O)", "Bader_charge_e": 0.6}], "from_the_chosen_site_Å": 3.7, "film's_change": {"furthest_move": "Zn by 0.94 Å", "move_over_0.5_Å": "1 Zn", "bonds_broken": "1 Zn–O", "bonds_made": "2 Zn–O"}, "atoms_within_3.5_Å_xyz": "H 0.00 0.00 0.00; O 0.03 -0.75 -0.62; Ga 1.46 -1.92 -0.20; O -1.73 1.70 0.63; Ga -1.69 -1.42 -1.23; Zn -1.27 2.06 -1.54; O 2.81 -0.84 0.28; O -2.51 0.36 -1.55; O 0.87 1.62 2.35; O -0.72 -0.93 2.77; O -2.74 -1.40 0.35; In -1.19 1.14 2.68; Ga -3.12 0.47 0.36; O 0.91 -2.97 1.25", "H's_wavenumbers_cm⁻¹": [3727, 974, 537], "formation_energy_eV": {"r²SCAN": -0.72, "HSE06": -0.52, "DD-PBE0": -0.12, "HISS": -0.29, "HSE06, relaxed": -0.48}, "of_which_the_images'_correction_in_r²SCAN_eV": 0.11}, {"charge": "0", "searched_without": "any start from the hydroxyl beside trapped electrons, which with one electron may be a form too, and the lowest", "starting_structures": "2, of which 2 gave electrons to the conduction band", "no_form": "r²SCAN found none here, and the hybrids weren't tried."}, {"charge": "−1", "searched_as": "H⁻ on metal", "starting_structures": "45, of which 11 went to another place or bonding and 2 gave electrons to the conduction band", "hydrogen_is": "H on metal", "hydrogen": [{"nearest_O_Å": 2.589, "its_metals": "Ga at 1.56 Å (3 O)", "Bader_charge_e": -0.42}], "from_the_chosen_site_Å": 2.94, "film's_change": {"furthest_move": "Ga by 1.27 Å", "move_over_0.5_Å": "1 Ga and 2 O", "bonds_broken": "1 Ga–O", "bonds_made": "2 Ga–O and 2 Zn–O"}, "atoms_within_3.5_Å_xyz": "H 0.00 0.00 0.00; Ga -0.40 -0.89 1.21; O -0.36 -1.70 -1.92; Zn 2.05 1.18 -1.07; O 1.55 2.00 0.68; O 2.59 -0.63 -0.32; O -2.13 -0.37 1.63; Ga -0.68 -0.02 -2.67; O 0.83 -0.63 2.58; O -0.32 -2.72 0.81; O 0.88 0.97 -2.58; Zn 1.62 -1.86 -1.53; O -1.41 2.55 0.05; In 2.34 0.48 1.83; Ga 0.28 3.18 0.12; Zn -2.82 1.42 1.09", "H's_wavenumbers_cm⁻¹": [1914, 718, 685], "highest_filled_Kohn–Sham_level_with_over_8%_on_H,_where_near_or_over_the_valence_edge_eV": {"r²SCAN": -1.55, "HSE06": -2.52, "DD-PBE0": -3.57, "HISS": -3.39, "HSE06, relaxed": -2.56}, "formation_energy_eV": {"r²SCAN": 1.12, "HSE06": 0.97, "DD-PBE0": 0.52, "HISS": 0.69, "HSE06, relaxed": 0.94}, "of_which_the_images'_correction_in_r²SCAN_eV": 0.11, "to_add_for_a_free_energy_eV": {"for its H, against 0.05 bar of H₂": {"100 °C": 0.32}}}, {"charge": "−1", "searched_as": "a hydroxyl beside two trapped electrons", "starting_structures": "87, of which 21 gave electrons to the conduction band, 17 went to another place or bonding and 6 trapped their charge elsewhere in the film", "hydrogen_is": "a hydroxyl", "hydrogen": [{"nearest_O_Å": 0.969, "next_O_Å": 2.73, "between_those_O_Å": 2.9, "nearest_O's_metals": "Ga at 1.88 Å (4 O), Zn at 2.07 Å (4 O)", "Bader_charge_e": 0.59}], "trapped_electrons": {"of_the_highest_filled_level": "In with 2 O has 41% (and gains 1.01 e)"}, "from_the_chosen_site_Å": 2.69, "film's_change": {"furthest_move": "In by 1.49 Å", "move_over_0.5_Å": "1 In", "bonds_broken": "2 In–O"}, "atoms_within_3.5_Å_xyz": "H 0.00 0.00 0.00; O -0.65 0.38 0.61; Ga -2.33 -0.37 0.21; Zn 0.11 0.54 2.53; O -1.94 -1.54 -1.14; In 0.07 2.93 0.41; O 1.00 0.63 -2.72; O 2.93 -0.55 -0.47; Ga 2.49 0.76 -1.67; O 2.07 2.33 -0.77; O 1.83 1.41 2.28; O -0.83 2.87 -1.52; O 1.27 -1.05 2.98", "H's_wavenumbers_cm⁻¹": [3710, 945, 536], "trapped_electrons'_Kohn–Sham_level_eV": {"r²SCAN": -0.29, "HSE06": -0.82, "DD-PBE0": -1.71, "HISS": -1.21, "HSE06, relaxed": -0.94}, "formation_energy_eV": {"r²SCAN": 0.39, "HSE06": 0.21, "DD-PBE0": -0.16, "HISS": 0.13, "HSE06, relaxed": 0.18}, "of_which_the_images'_correction_in_r²SCAN_eV": 0.1, "relaxed_at_+1,_in_r²SCAN_at_the_lower_cutoff": {"over_the_form_given_at_+1_eV": 0.83, "film's_furthest_atom_from_its_first_place_Å": 0.64}}], "level_(+1/−1)_from_the_conduction_edge_eV": {"r²SCAN": 0.55, "HSE06": 0.37, "DD-PBE0": -0.02, "HISS": 0.21, "HSE06, relaxed": 0.33}, "that_level_with_each_form_at_−1_eV": {"searched as H⁻ on metal": {"r²SCAN": 0.92, "HSE06": 0.74, "DD-PBE0": 0.32, "HISS": 0.49, "HSE06, relaxed": 0.71}, "searched as a hydroxyl beside two trapped electrons": {"r²SCAN": 0.55, "HSE06": 0.37, "DD-PBE0": -0.02, "HISS": 0.21, "HSE06, relaxed": 0.33}}, "stable_charge_at_the_conduction_edge,_before_any_hop": {"r²SCAN": "+1", "HSE06": "+1", "DD-PBE0": "−1", "HISS": "+1", "HSE06, relaxed": "+1"}, "those_methods_agree_on_it": false, "notes": ["At charge +1, it settled outside the places or the bonding that were searched, and the values are for where it went.", "In the first form at −1, the film doesn't go back once the defect is undone, but in r²SCAN stays 0.68 eV over where it began.", "In the second form at −1, in r²SCAN, the highest filled level lies over the conduction edge or within 0.3 eV of it, so in a larger cell the band may take its electrons."], "note_on_the_runs": "A run of rough relaxations has up to four, with the time of all and the steps of the longest.", "run_times": ["rough r²SCAN relaxations of a search, in our DFT code, 33 runs (171 to 172 atoms): 47 to 561 s each on 8 vCPUs (AMD EPYC).", "relaxations with a learned potential, and not DFT, 2 runs (172 atoms): 6 to 7 s each on one shared H100.", "r²SCAN relaxation and single point, in our DFT code, 7 runs (171 to 172 atoms): 185 to 393 s each on 8 vCPUs (AMD EPYC, Intel Xeon).", "single points in HSE06, DD-PBE0, HISS, with the search for lower states, in our DFT code, 3 runs (171 to 172 atoms): 40 to 51 s each on one H200.", "HSE06 relaxation and single point, in our DFT code, 3 runs (171 to 172 atoms): 21 to 23 s each on one H200.", "r²SCAN force constants by finite differences, in our DFT code, 3 runs (172 atoms): 229 to 707 s each on 8 vCPUs (AMD EPYC, Intel Xeon).", "the molecule H₂ in each method, in our DFT code (2 atoms): 43 s on one H200.", "rough r²SCAN relaxations of a search, in our DFT code, 24 runs (171 to 172 atoms): 345 to 2,883 s each on 4 vCPUs (AMD EPYC, Intel Xeon).", "single points in HSE06, DD-PBE0, HISS, with the search for lower states, in our DFT code (172 atoms): 44 s on one H100.", "HSE06 relaxation and single point, in our DFT code (172 atoms): 32 s on one H100.", "single points in r²SCAN, HSE06, DD-PBE0, HISS, with the search for lower states, in our DFT code (171 atoms): 123 s on one H200.", "single points in HSE06, with the search for lower states, in our DFT code (171 atoms): 34 s on one H200."]}